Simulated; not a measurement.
{"formula": "Ir3Pt", "space_group": "P4/mmm", "property": "orbital make-up of the electronic states", "method": {"name": "r²SCAN, with Löwdin's projections of the states", "program": "our DFT code", "known_error": "In our tests on 61 crystals, our DFT code and VASP agreed within 0.05 eV on a centre and 1 point on a share nine times in ten, but another choice of orbitals often changes a share by 10 to 60% of itself, and typically moves a centre by 0.1 eV, or by 0.3 for an early metal's d and 0.7 for a metal's p."}, "notes": ["Our DFT code projects the states on free atoms' orbitals, made orthogonal by Löwdin's method, and our own script averages over energy, so counts and shares are approximate.", "A shell's centre is the mean energy of the middle 80% of its filled states, over all its element's atoms, and its marks are the means around their 10% and 90% points. Its count includes its share of the bonds, so a formally empty shell has one too.", "Energies are from the Fermi level, and states are counted down to −12 eV. A shell may have gaps between its marks, so its centre is a mean and needn't be a level. Weight in a distant band can pull a mark far out, and the centre too.", "Densities of states are of both spins, and are converged to about 5%, except beside narrow peaks and in dips. Those at the Fermi level are averaged over about 0.1 eV, so beside a steep edge they take in its tail.", "The rest of the states lies in shells that aren't named, such as most elements' outer s, or in no orbital, as between the atoms. Most metals' empty p shells aren't projected on, so their neighbours' counts and shares take in part of that weight.", "These states are calculated without spin–orbit coupling, which would split Ir 5d and Pt 5d."], "values": {"filled_shells": {"Ir 5d": {"electrons_per_atom": 7.8, "centre_eV": -3.87, "lower_mark_eV": -7.0, "upper_mark_eV": -0.8}, "Pt 5d": {"electrons_per_atom": 8.9, "centre_eV": -4.06, "lower_mark_eV": -6.8, "upper_mark_eV": -1.1}}, "states_at_the_fermi_level_per_eV_per_atom": 1.0, "mean_states_per_eV_per_atom_in_ranges_from_the_fermi_level": {"−1.5 to 0 eV": 0.95, "−0.3 to 0 eV": 0.93, "0 to 0.3 eV": 1.04, "0 to 1.5 eV": 0.96}, "shares_at_the_fermi_level_percent": {"Ir 5d": 72, "Pt 5d": 22, "the rest": 5}, "states_at_the_fermi_level_per_eV_per_atom_of_its_element": {"Ir 5d": 0.97, "Pt 5d": 0.9}}, "structure": {"cell": {"a": 2.73, "c": 7.77}, "sites": [["Ir", "1a", 0, 0, 0], ["Ir", "2h", 0.5, 0.5, 0.2412], ["Pt", "1b", 0, 0, 0.5]], "relaxed_in": "r²SCAN", "starting_structure": "a calculated one from the Alexandria database"}, "ground_state": {"method": "r²SCAN", "program": "our DFT code", "energy_above_hull_meV_per_atom": 40, "magnetic_order": "none"}, "notes_on_the_results": {"notes": ["Within 1.5 eV of the Fermi level the density of states, per eV and atom and averaged over about 0.1 eV, is highest (1.29) at +0.75 eV. Within 1.5 eV of the Fermi level it is lowest (0.34) at the upper end of that range."]}, "run_times": {"this_property": ["Our DFT code, r²SCAN single point with density of states (4 atoms, 845 k-points, 5,184-point k-mesh for the density of states): 9 s on 4 vCPUs (AMD EPYC)."]}}